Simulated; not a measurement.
{"material": "amorphous SiO₂/largely crystalline HfO₂ with an oxide layer of 75% Li and 25% Pr", "family": "dipole layers between amorphous silica and largely crystalline hafnia", "design": {"dopant": "Pr", "codopant": "Li", "share": 75}, "added_cations_1e14_per_cm2": {"Li": 5.44, "Pr": 1.81}, "method": "Learned potentials made this structure. NEP89 quenched the two films, and PET-MAD relaxed them, and then, with every mass set to 25 u, melted the middle of the stack at 5000 K, held it at 3200 K for 4.5 ps, cooled it to 1400 K in 9 ps and then to 100 K, and relaxed it. r²SCAN in our DFT code at 500 eV (PAW, Γ point, dipole correction) then relaxed it for up to 12 steps, towards 0.12 eV/Å. Atoms tagged 0 stayed where the potentials put them, and those tagged 2 moved as one body. The undoped stacks' and crystalline oxides' values were calculated beforehand in our DFT code, with the same PAW files. A threshold shift is the vacuum step of a blank, which is the same stack with a layer of HfO₂, less this stack's. The learned potential is poor for open 4f shells, so it melted La in place of Pr, and only the DFT relaxation tells the two apart. There Pr is trivalent, with its 4f electrons held in the core, so their levels are left out of the gap.", "check_against_measurements": "This method missed its check: for six elements, differences between mean shifts were 0.32 V off, where 0.25 was allowed and predicting no change gives 0.44. That supports a large change's direction, and not its size. The other quantities are unchecked. No measured shift was compared for Li. No measured shift was compared for Pr.", "limits": "There is no silicon channel, gate metal or fixed charge, and the layer was put at the interface by hand. The potentials have no explicit long-range electrostatics. PET-MAD's energies favour large dipoles more than r²SCAN's do, so it probably exaggerates differences between layers. The slab's free faces can set its gap. The melt's height is fixed by an assumed volume for each oxide, which the added thickness mostly repeats.", "note": "This is one small glass. Its step scatters from glass to glass by 0.6 to 1.2 V, depending on the layer, so only the mean of many is a prediction. A state's shares are as our DFT code divides it among the atoms, and another division would give other shares.", "caution": "Some of these results are doubtful; see the notes after them.", "zero_of_the_shifts": "The blank only adds HfO₂ to HfO₂, which should shift nothing, yet its vacuum step lies 0.26 ± 0.05 V from that of the stack with no layer, for an unknown cause. So the zero of these shifts is unsure by about that much, and those from the blank were mostly more negative than the measured ones.", "threshold_shift_of_all_cells_V": {"mean": -0.906, "standard_error": 0.068, "cells": 128, "mean_from_the_stack_with_no_layer": -0.641}, "r2SCAN": {"vacuum_step_hafnia_less_silica_eV": -1.85, "slab_gap_eV": 3.898, "highest_filled_state_shares": {"O": 0.93, "Si": 0.04, "Hf": 0.01, "Li": 0.02, "Pr": 0.0}, "lowest_empty_state_shares": {"O": 0.4, "Si": 0.0, "Hf": 0.6, "Li": 0.0, "Pr": 0.0}, "threshold_shift_V": -0.046, "largest_force_left_eV_per_angstrom": 0.046, "dopants": {"Li": {"effective_coordination_number": 3.26, "oxygen_bond_angstrom": 1.923, "share_of_its_oxygens_on_Si": 0.67, "share_of_its_oxygens_on_Hf": 0.44}, "Pr": {"effective_coordination_number": 5.34, "oxygen_bond_angstrom": 2.411, "share_of_its_oxygens_on_Si": 0.54, "share_of_its_oxygens_on_Hf": 0.54}}, "Si_O_Si_bridges": 43, "oxygens_on_one_Si": 10, "O_O_bonds": 0}, "structure_from_the_learned_potentials": {"cell_angstrom": [10.5, 10.5, 28.0], "elements": "O O O O Si Si O Si Si Si Si O O Si O O O O Si O O O Si O O O Si Si O Si Si Si Si O O O O Si O O O Si O Si O O O O Si O O O O O O Si Si O Si O O O O O Si O O O O Si O O Hf O O O O O O O O O O O O O O Hf O Hf O Hf O O Hf O O O O O Hf Hf O Hf O O O O O Hf O Hf Hf Hf O Hf O Hf O Hf O O O O O O Hf Hf Hf O Hf O O O Hf Hf Hf O O O O Hf Hf O Li O O Li O O Li O O Pr Pr Li Li Li", "tags": "11100110101111110100100100100100010101110111101110000011010011101010010111211112112221122211221212112121222222211222121212121112221211212112111211111111111111", "positions_angstrom": [[1.274, 4.482, 11.23], [2.209, 6.68, 12.406], [3.428, 4.266, 12.502], [1.158, 9.436, 7.27], [10.282, 9.322, 8.076], [8.46, 8.34, 13.827], [4.679, 8.298, 12.775], [3.871, 9.848, 6.584], [2.002, 5.018, 12.598], [7.702, 5.45, 6.535], [3.583, 0.321, 9.427], [3.551, 7.248, 10.236], [0.992, 6.793, 10.072], [8.423, 1.528, 15.199], [8.702, 9.637, 12.816], [1.112, 5.01, 13.915], [6.388, 6.367, 6.336], [7.982, 1.652, 11.92], [8.786, 3.986, 8.928], [4.925, 8.612, 6.414], [10.241, 4.563, 9.19], [4.45, 1.598, 8.905], [5.206, 7.167, 7.097], [6.215, 10.279, 12.186], [5.641, 7.363, 8.662], [8.546, 9.056, 5.496], [5.783, 7.058, 12.672], [4.771, 2.083, 7.392], [7.656, 3.997, 5.801], [1.078, 5.186, 9.777], [1.164, 9.407, 5.658], [3.706, 4.853, 7.992], [9.131, 0.048, 5.899], [4.732, 5.028, 9.264], [3.899, 6.18, 7.056], [7.979, 3.565, 10.23], [9.299, 10.493, 7.528], [7.574, 3.277, 11.77], [3.751, 0.121, 13.355], [5.279, 5.769, 13.495], [9.624, 7.906, 7.615], [7.582, 0.328, 12.767], [1.982, 9.098, 15.213], [4.934, 4.187, 13.114], [4.25, 10.088, 10.696], [0.422, 7.996, 5.25], [2.075, 0.709, 9.849], [5.936, 6.599, 11.128], [4.965, 6.535, 9.859], [3.931, 3.467, 7.16], [6.352, 2.299, 7.26], [4.395, 0.877, 6.349], [0.125, 0.099, 5.192], [2.744, 9.601, 5.399], [8.154, 8.998, 15.294], [0.99, 10.326, 10.693], [9.46, 7.758, 5.98], [1.775, 9.013, 11.367], [7.792, 2.586, 6.606], [8.871, 6.288, 5.759], [9.728, 7.381, 14.049], [6.012, 3.64, 11.984], [7.185, 7.568, 13.216], [8.246, 1.367, 5.617], [4.659, 9.902, 12.25], [8.867, 2.793, 7.817], [0.442, 0.744, 11.865], [2.251, 5.004, 8.691], [7.91, 5.144, 8.141], [2.144, 7.489, 10.984], [3.472, 9.816, 8.172], [10.46, 9.608, 9.65], [2.013, 2.44, 17.072], [3.252, 7.5, 17.125], [1.544, 9.418, 22.805], [6.046, 8.071, 17.499], [0.725, 7.508, 17.034], [6.017, 4.151, 17.211], [5.716, 5.921, 18.892], [6.786, 5.92, 22.808], [3.545, 9.402, 19.042], [3.215, 4.204, 17.165], [1.858, 7.668, 20.988], [9.601, 9.423, 22.755], [9.598, 5.927, 22.762], [8.536, 4.221, 17.428], [0.678, 4.283, 16.929], [5.639, 0.67, 22.376], [4.388, 4.177, 20.795], [8.23, 5.923, 21.286], [3.266, 0.636, 17.122], [4.508, 7.542, 18.677], [4.388, 0.67, 20.79], [7.114, 4.172, 20.992], [7.291, 5.928, 17.497], [7.113, 0.671, 20.992], [3.202, 5.892, 19.146], [4.344, 5.93, 22.753], [8.559, 5.961, 19.22], [2.231, 2.206, 15.154], [5.642, 4.172, 22.38], [4.502, 0.798, 18.677], [7.112, 7.672, 20.994], [4.592, 4.168, 18.668], [1.861, 0.67, 20.988], [9.64, 0.672, 20.802], [9.6, 2.421, 22.757], [6.787, 9.422, 22.808], [1.859, 4.174, 20.982], [2.976, 9.419, 21.272], [4.345, 9.423, 22.745], [9.991, 0.642, 18.551], [2.016, 9.356, 17.185], [0.396, 0.67, 22.383], [9.64, 4.174, 20.803], [5.638, 7.671, 22.38], [0.552, 2.376, 18.675], [0.396, 4.17, 22.383], [8.601, 0.868, 16.763], [0.394, 7.669, 22.386], [8.49, 9.584, 18.95], [1.542, 5.916, 22.806], [0.6, 5.869, 18.993], [1.543, 2.424, 22.799], [5.024, 3.299, 14.399], [3.217, 2.412, 19.053], [7.192, 2.501, 17.612], [2.979, 5.921, 21.274], [8.228, 9.422, 21.284], [4.346, 2.422, 22.744], [9.986, 4.134, 18.725], [6.787, 2.421, 22.804], [6.168, 0.483, 17.515], [7.499, 5.783, 15.56], [8.23, 2.421, 21.282], [9.981, 7.609, 18.745], [2.978, 2.423, 21.27], [5.72, 2.465, 19.022], [8.54, 2.295, 19.127], [9.641, 7.668, 20.802], [0.608, 9.393, 18.818], [1.951, 5.851, 17.482], [7.473, 9.39, 17.14], [4.388, 7.67, 20.792], [3.612, 8.867, 14.368], [0.737, 0.526, 16.878], [7.326, 0.73, 14.315], [1.036, 7.12, 13.9], [8.616, 3.979, 12.754], [7.627, 2.866, 15.579], [4.041, 1.802, 14.526], [9.778, 1.849, 14.425], [8.612, 7.588, 17.318], [1.257, 0.499, 14.122], [9.372, 4.692, 14.799], [9.766, 7.862, 15.863], [6.247, 4.262, 15.349], [9.836, 2.224, 12.387]]}, "structure_after_r2SCAN": {"cell_angstrom": [10.5, 10.5, 28.0], "elements": "O O O O Si Si O Si Si Si Si O O Si O O O O Si O O O Si O O O Si Si O Si Si Si Si O O O O Si O O O Si O Si O O O O Si O O O O O O Si Si O Si O O O O O Si O O O O Si O O Hf O O O O O O O O O O O O O O Hf O Hf O Hf O O Hf O O O O O Hf Hf O Hf O O O O O Hf O Hf Hf Hf O Hf O Hf O Hf O O O O O O Hf Hf Hf O Hf O O O Hf Hf Hf O O O O Hf Hf O Li O O Li O O Li O O Pr Pr Li Li Li", "tags": "11100110101111110100100100100100010101110111101110000011010011101010010111211112112221122211221212112121222222211222121212121112221211212112111211111111111111", "positions_angstrom": [[1.421, 4.372, 11.215], [2.373, 6.538, 12.425], [3.601, 4.107, 12.503], [1.158, 9.436, 7.27], [10.282, 9.322, 8.076], [8.664, 8.129, 13.806], [4.863, 8.201, 12.724], [3.871, 9.848, 6.584], [2.178, 4.871, 12.582], [7.702, 5.45, 6.535], [3.645, 0.29, 9.442], [3.622, 7.186, 10.257], [1.026, 6.719, 10.165], [8.696, 1.278, 15.22], [8.868, 9.428, 12.778], [1.32, 4.822, 13.923], [6.388, 6.367, 6.336], [8.163, 1.505, 11.918], [8.786, 3.986, 8.928], [4.925, 8.612, 6.414], [10.246, 4.55, 9.228], [4.45, 1.598, 8.905], [5.206, 7.167, 7.097], [6.382, 10.184, 12.175], [5.641, 7.363, 8.662], [8.546, 9.056, 5.496], [5.942, 6.942, 12.635], [4.771, 2.083, 7.392], [7.656, 3.997, 5.801], [1.106, 5.128, 9.807], [1.164, 9.407, 5.658], [3.706, 4.853, 7.992], [9.131, 0.048, 5.899], [4.765, 4.994, 9.24], [3.899, 6.18, 7.056], [8.052, 3.5, 10.252], [9.299, 10.493, 7.528], [7.751, 3.136, 11.798], [3.918, -0.005, 13.33], [5.398, 5.681, 13.471], [9.624, 7.906, 7.615], [7.785, 0.154, 12.744], [2.252, 8.866, 15.206], [5.105, 4.082, 13.145], [4.391, 10.036, 10.664], [0.422, 7.996, 5.25], [2.153, 0.642, 9.935], [6.055, 6.498, 11.084], [5.029, 6.485, 9.851], [3.931, 3.467, 7.16], [6.352, 2.299, 7.26], [4.395, 0.877, 6.349], [0.125, 0.099, 5.192], [2.744, 9.601, 5.399], [8.402, 8.765, 15.296], [1.072, 10.22, 10.735], [9.46, 7.758, 5.98], [1.864, 8.908, 11.4], [7.792, 2.586, 6.606], [8.871, 6.288, 5.759], [9.942, 7.179, 14.006], [6.199, 3.515, 12.048], [7.355, 7.391, 13.214], [8.246, 1.367, 5.617], [4.828, 9.804, 12.201], [8.867, 2.793, 7.817], [0.565, 0.592, 11.963], [2.251, 5.004, 8.691], [7.91, 5.144, 8.141], [2.227, 7.383, 11.028], [3.472, 9.816, 8.172], [10.519, 9.582, 9.659], [2.378, 2.192, 17.113], [3.6, 7.267, 17.167], [1.992, 9.144, 22.846], [6.411, 7.826, 17.557], [1.062, 7.22, 17.027], [6.391, 3.876, 17.274], [6.095, 5.665, 18.924], [7.235, 5.646, 22.849], [3.95, 9.141, 19.113], [3.584, 3.934, 17.215], [2.307, 7.394, 21.029], [10.05, 9.149, 22.796], [10.046, 5.654, 22.804], [8.92, 3.956, 17.439], [1.046, 4.021, 16.964], [6.087, 0.397, 22.417], [4.837, 3.904, 20.836], [8.679, 5.65, 21.327], [3.622, 0.36, 17.161], [4.878, 7.287, 18.709], [4.837, 0.397, 20.831], [7.563, 3.899, 21.033], [7.655, 5.662, 17.534], [7.562, 0.398, 21.033], [3.596, 5.631, 19.176], [4.793, 5.656, 22.794], [8.97, 5.684, 19.247], [2.537, 1.984, 15.2], [6.091, 3.898, 22.421], [4.872, 0.526, 18.715], [7.561, 7.398, 21.035], [4.972, 3.904, 18.707], [2.31, 0.397, 21.029], [10.089, 0.398, 20.843], [10.049, 2.148, 22.798], [7.236, 9.148, 22.849], [2.308, 3.9, 21.023], [3.425, 9.146, 21.313], [4.794, 9.149, 22.786], [10.382, 0.375, 18.576], [2.364, 9.102, 17.172], [0.844, 0.396, 22.424], [10.088, 3.9, 20.844], [6.087, 7.397, 22.421], [0.941, 2.108, 18.712], [0.845, 3.897, 22.424], [8.932, 0.604, 16.766], [0.842, 7.395, 22.427], [8.898, 9.315, 18.989], [1.991, 5.643, 22.847], [1.003, 5.61, 19.028], [1.992, 2.15, 22.84], [5.214, 3.216, 14.445], [3.613, 2.144, 19.101], [7.561, 2.227, 17.676], [3.428, 5.648, 21.316], [8.677, 9.148, 21.325], [4.794, 2.149, 22.785], [10.371, 3.877, 18.745], [7.236, 2.148, 22.845], [6.541, 0.214, 17.585], [7.801, 5.535, 15.601], [8.679, 2.148, 21.323], [10.366, 7.346, 18.757], [3.426, 2.149, 21.311], [6.105, 2.196, 19.076], [8.944, 2.034, 19.162], [10.09, 7.395, 20.843], [1.011, 9.12, 18.826], [2.324, 5.593, 17.506], [7.833, 9.125, 17.181], [4.836, 7.396, 20.833], [3.839, 8.703, 14.301], [1.07, 0.267, 16.889], [7.59, 0.52, 14.314], [1.258, 6.909, 13.956], [8.828, 3.782, 12.788], [7.905, 2.608, 15.626], [4.28, 1.672, 14.465], [10.05, 1.653, 14.464], [8.975, 7.336, 17.344], [1.528, 0.303, 14.138], [9.647, 4.379, 14.841], [10.06, 7.599, 15.845], [6.545, 4.002, 15.406], [10.017, 2.058, 12.455]]}, "notes_on_the_results": {"known_limit": "Where our DFT code holds a lanthanide's 4f shell in the core, it uses pslibrary's PAW files with an added f projector. That projector was set by agreement with VASP, so a repeat in VASP isn't wholly independent. "}, "run_times": ["melt and quench of 2 cells with the learned potential PET-MAD, 64 runs (158 atoms): 2,025 to 6,160 s each on 4 vCPUs (AMD EPYC, Intel Xeon).", "r²SCAN relaxation in our DFT code, 128 runs (158 atoms): 114 to 981 s each on 16 vCPUs (AMD EPYC, Intel Xeon).", "HSE06 single point in our DFT code, 4 runs (158 atoms): 711 to 928 s each on 16 vCPUs (Intel Xeon)."]}